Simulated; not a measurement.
{"title": "Infrared bands before and after a step. First ligand exchange, on hydroxylated α-Al₂O₃(0001), with 15.3 bridging OH per nm²: Hf(MeCp)₂Me(OMe) binds at O–H and loses Me as CH₄", "sort": "first ligand exchange", "process": "Steps of this sort occur in a precursor's half-cycle of atomic layer deposition. These molecules and this surface are one of many combinations that were calculated for comparison, and need not be a working process.", "equation": "O–H* + Hf(MeCp)₂Me(OMe) → O–Hf(MeCp)₂(OMe)* + CH₄", "notation": "A star marks what is bound to the surface. MeCp is methylcyclopentadienyl, Me is methyl and OMe is methoxo.", "surface": "hydroxylated α-Al₂O₃(0001), with 15.3 bridging OH per nm²", "molecules": ["Hf(MeCp)₂Me(OMe), methoxo(methyl)bis(methylcyclopentadienyl)hafnium", "CH₄, methane"], "series": [{"series": "on several surfaces: Hf(MeCp)₂Me(OMe) binds at X–H and loses Me as CH₄", "what_changes": "the surface", "here": "hydroxylated α-Al₂O₃(0001), with 15.3 bridging OH per nm²"}, {"series": "on hydroxylated α-Al₂O₃(0001), with 15.3 bridging OH per nm²: M(MeCp)₂Me(OMe) binds at O–H and loses Me as CH₄", "what_changes": "the central atom M", "here": "Hf"}], "method": {"structures": "The slab was cut from the bulk crystal, with 4 Al–O₃–Al layers, of which the lowest is held. Each outer Al was replaced by three H. Its back is bare and relaxed. The cell has r²SCAN+rVV10's own lattice constants. A learned potential (or in a few steps a rule) proposed the step's product, and r²SCAN+rVV10 in our DFT code relaxed it and the surface before the step. Lower forms may exist. The periodic cell is 12.58 by 12.58 Å at 120°, with about 10 Å of vacuum along z. For this record each method relaxed all but the 35 held atoms again, in that same cell, by our quasi-Newton optimiser on VASP's forces, to 0.015 eV/Å unless a doubt says otherwise.", "dft": "Plane-wave PAW DFT in VASP 6.6.1, with a cutoff of 520 eV, the Γ point alone, Gaussian smearing of 0.01 eV, a dipole correction, and no spin unless a note says so. A value is r²SCAN+rVV10's unless it names another method.", "vibrations": "Each method's force constants are from central differences of its forces, at ±0.03 Å, or ±0.015 Å for an H on C, N, O, F or another H. Only the atoms whose positions are listed move: the added and the reacting groups, some other groups whose bond to H the step stretches, shortens or turns, and some of the atoms that hold them. The others are held in place, and atoms that a translation of the slab relates share their constants.", "bands": "A band gathers nearby modes with one assignment, and gives their summed intensity and their mean wavenumber, weighted by the intensities of r²SCAN+rVV10's modes. Another method's modes, and those with every moving H replaced by D, are matched by overlap, and left out where that is poor. Modes under 300 cm⁻¹ aren't given, nor the slab's own, nor most that are dark because like groups move out of phase. A band's coupling is the kinetic energy that the held neighbours would have as free masses, as a share of its own. It's stated from 4%, where the band is less sure, and the band is left out from 8%, or from 30% for a ligand's own motion. Some that are given still lie among the slab's own phonons, and would mix with them.", "assignments": "Our code makes the assignments, by each bond's share of the potential energy and the bends' kinetic energies. Shares are rough for bends, and for bonds in a ring or a bridge, so a name with a share under half is unsure too. “On” lists a group's bonded neighbours, and a dash says nothing of a bond's order. Symmetric and antisymmetric compare a bridge's bonds to like atoms, and otherwise the like bonds of the atom that is named first. A skeletal bend changes the directions of the named atom's bonds to heavy atoms. Its share is scaled down above 1100 cm⁻¹, where such motion is mostly recoil. A group is called hydrogen-bonded if its H points towards a C, N, O or F within 2.2 Å, and weakly so within 2.6 Å. Those limits are 2.3 and 2.9 Å for a heavier chalcogen or halogen, and 1.8 and 2.05 Å for a hydride. A force constant is the Cartesian one between the bond's two atoms, along the bond, and not a valence one.", "intensities": "An intensity is the usual double-harmonic one, per mole of cells, for only the named directions of the field. The normal one is from the slope of the whole cell's dipole, so it includes the slab's screening, and is that for a field in the vacuum. That slope is found from the forces in fields of ±0.1 V/Å in PBEsol, and otherwise from the displacements. The in-plane one sums both directions, from PBEsol's Born charges by perturbation theory, with no dipole correction. These are rough on so few k-points, and what their sum misses zero by is taken off the slab's own heavy atoms. ", "anharmonicity": "“With anharmonicity” is an estimate for stretches of H, which takes each bond as a Morse oscillator whose exponent is from DFT's forces at ±0.06 Å, with one exponent for all of a carbon's H. It's rough for hydrogen-bonded groups."}, "known_errors": ["Against 27 measured bands of groups on oxides and nitrides, mostly as powders or films, r²SCAN+rVV10's wavenumbers (with anharmonicity for stretches of H, and otherwise harmonic) are a median 1.5% off, or 27 cm⁻¹, with 11 too high. 25 are within 6%, and the worst is 9% off. Of 24 differences of 20 cm⁻¹ or more between like bands, 19 have the right sign, and their median error is 60%. 2 more measured bands couldn't be matched with a calculated one. 1 hadn't finished, and couldn't turn the verdict. That missed our marks, which were a median of 2.5%, nine in ten within 6%, four signs in five, and differences to 50%.", "Intensities weren't checked on surfaces. In 21 measured bands of 8 small gases, r²SCAN+rVV10's are a median 18% off, and lie between 0.7 and 1.6 times the measured ones, which are themselves unsure by 10 to 20%.", "The former's intensities of over 10 km/mol changed by a median of under 1% (at most 87%).", "The former's intensities of over 10 km/mol changed by a median 3% (at most 25%).", "Wavenumbers are unscaled, and are for this one structure at rest, with its periodic images moving in phase. Overtones, Fermi resonances, line widths, temperature, other conformers and sites, and coupling to groups that are held are all left out."], "before_the_step": {"moving_atoms": "H₆O₆", "modes_given": "14 of 36", "bands": [{"assignment": "O–H stretch of OH on two Al", "at": "O121 O124", "modes": 2, "harmonic_per_cm": {"r²SCAN+rVV10": 3865, "rev-vdW-DF2": 3732, "PBEsol": 3757}, "with_anharmonicity_per_cm": 3678, "harmonic_with_D_per_cm": 2813, "bond_Å": {"r²SCAN+rVV10": 0.957, "rev-vdW-DF2": 0.968, "PBEsol": 0.968}, "force_constant_eV_per_Å2": 51.1}, {"assignment": "O–H stretch of OH on two Al", "at": "O114 O118", "modes": 2, "harmonic_per_cm": {"r²SCAN+rVV10": 3806, "rev-vdW-DF2": 3672, "PBEsol": 3675}, "with_anharmonicity_per_cm": 3619, "harmonic_with_D_per_cm": 2769, "bond_Å": {"r²SCAN+rVV10": 0.961, "rev-vdW-DF2": 0.972, "PBEsol": 0.973}, "force_constant_eV_per_Å2": 49.2}, {"assignment": "O–H stretch of hydrogen-bonded OH on two Al", "at": "O128 O133", "modes": 2, "harmonic_per_cm": {"r²SCAN+rVV10": 3583, "rev-vdW-DF2": 3428, "PBEsol": 3402}, "with_anharmonicity_per_cm": 3374, "harmonic_with_D_per_cm": 2608, "normal_intensity_km_per_mol": {"r²SCAN+rVV10": 0.5, "rev-vdW-DF2": 0.4, "PBEsol": 0.4}, "bond_Å": {"r²SCAN+rVV10": 0.973, "rev-vdW-DF2": 0.986, "PBEsol": 0.989}, "force_constant_eV_per_Å2": 43.7, "hydrogen_bond": "2.08 Å from H to O"}, {"assignment": "bend of OH on two Al", "at": "O114 O118 O128 O133", "modes": 6, "harmonic_per_cm": {"r²SCAN+rVV10": 927, "rev-vdW-DF2": 911, "PBEsol": 905}, "range_per_cm": [891, 971], "by_field_per_cm": {"normal": 935, "in_plane": 926}, "harmonic_with_D_per_cm": 697}, {"assignment": "bend of OH on two Al", "at": "O124", "coupling_percent": 7, "modes": 1, "harmonic_per_cm": {"r²SCAN+rVV10": 808, "rev-vdW-DF2": 791, "PBEsol": 779}, "harmonic_with_D_per_cm": 637, "normal_intensity_km_per_mol": {"r²SCAN+rVV10": 0.1, "rev-vdW-DF2": 0.1, "PBEsol": 0.1}, "in_plane_intensity_km_per_mol": {"PBEsol": 17}}, {"assignment": "bend of OH on two Al", "at": "O114 O121 O124", "coupling_percent": 6, "modes": 1, "harmonic_per_cm": {"r²SCAN+rVV10": 755, "rev-vdW-DF2": 740, "PBEsol": 728}, "harmonic_with_D_per_cm": 601, "normal_intensity_km_per_mol": {"r²SCAN+rVV10": 1.6, "rev-vdW-DF2": 2.4, "PBEsol": 4.8}, "in_plane_intensity_km_per_mol": {"PBEsol": 780}}], "strongest_left_out_for_their_coupling": ["bend of OH on two Al", "Al–O stretch of OH on two Al", "symmetric Al–O stretch of OH on two Al", "skeletal bend at OH on two Al"], "positions_Å": "O114 1.55 6.67 11.35; O118 -2.04 3.55 11.36; O121 0.62 4.21 11.31; O124 4.21 7.32 11.31; O128 3.17 4.65 11.37; O133 -1.32 6.21 11.37; H135 1.95 6.38 12.18; H139 -1.64 3.26 12.18; H141 0.79 4.47 12.22; H144 4.38 7.58 12.22; H149 -0.57 6.82 11.39; H151 3.92 5.27 11.39"}, "after_the_step": {"moving_atoms": "Al₄HfC₁₃H₂₂O₇", "modes_given": "89 of 141", "bands": [{"assignment": "O–H stretch of weakly hydrogen-bonded OH on two Al", "at": "O118", "modes": 1, "harmonic_per_cm": {"r²SCAN+rVV10": 3798, "rev-vdW-DF2": 3666, "PBEsol": 3659}, "with_anharmonicity_per_cm": 3610, "harmonic_with_D_per_cm": 2762, "bond_Å": {"r²SCAN+rVV10": 0.961, "rev-vdW-DF2": 0.972, "PBEsol": 0.974}, "force_constant_eV_per_Å2": 48.8, "hydrogen_bond": "2.52 Å from H to C"}, {"assignment": "O–H stretch of hydrogen-bonded OH on two Al", "at": "O124", "modes": 1, "harmonic_per_cm": {"r²SCAN+rVV10": 3702, "rev-vdW-DF2": 3555, "PBEsol": 3519}, "with_anharmonicity_per_cm": 3491, "harmonic_with_D_per_cm": 2697, "bond_Å": {"r²SCAN+rVV10": 0.964, "rev-vdW-DF2": 0.976, "PBEsol": 0.979}, "force_constant_eV_per_Å2": 46.9, "hydrogen_bond": "2.17 Å from H to C"}, {"assignment": "O–H stretch of hydrogen-bonded OH on two Al", "at": "O133", "modes": 1, "harmonic_per_cm": {"r²SCAN+rVV10": 3490, "rev-vdW-DF2": 3323}, "with_anharmonicity_per_cm": 3232, "harmonic_with_D_per_cm": 2547, "bond_Å": {"r²SCAN+rVV10": 0.971, "rev-vdW-DF2": 0.985, "PBEsol": 0.993}, "force_constant_eV_per_Å2": 42.4, "hydrogen_bond": "1.70 Å from H to O"}, {"assignment": "O–H stretch of hydrogen-bonded OH on two Al and Hf", "at": "O114 O128", "modes": 2, "harmonic_per_cm": {"r²SCAN+rVV10": 3455, "rev-vdW-DF2": 3277, "PBEsol": 3246}, "range_per_cm": [3448, 3463], "with_anharmonicity_per_cm": 3232, "harmonic_with_D_per_cm": 2515, "normal_intensity_km_per_mol": {"r²SCAN+rVV10": 0.4, "rev-vdW-DF2": 0.7, "PBEsol": 130}, "bond_Å": {"r²SCAN+rVV10": 0.981, "rev-vdW-DF2": 0.995, "PBEsol": 0.999}, "force_constant_eV_per_Å2": 40.6, "hydrogen_bond": "1.98 Å from H to O"}, {"assignment": "C–H stretch of CH on two C", "at": "C160", "modes": 1, "harmonic_per_cm": {"r²SCAN+rVV10": 3221, "rev-vdW-DF2": 3140, "PBEsol": 3125}, "with_anharmonicity_per_cm": 3097, "harmonic_with_D_per_cm": 2388, "normal_intensity_km_per_mol": {"r²SCAN+rVV10": 1.9, "rev-vdW-DF2": 1.6, "PBEsol": 7.4}, "in_plane_intensity_km_per_mol": {"PBEsol": 2.8}, "bond_Å": {"r²SCAN+rVV10": 1.081, "rev-vdW-DF2": 1.089, "PBEsol": 1.093}, "force_constant_eV_per_Å2": 33.1}, {"assignment": "C–H stretch of CH on two C and Hf", "at": "C169 C172 C173 C174", "modes": 4, "harmonic_per_cm": {"r²SCAN+rVV10": 3220, "rev-vdW-DF2": 3137, "PBEsol": 3122}, "range_per_cm": [3192, 3252], "by_field_per_cm": {"normal": 3229, "in_plane": 3220}, "with_anharmonicity_per_cm": 3093, "harmonic_with_D_per_cm": 2389, "normal_intensity_km_per_mol": {"r²SCAN+rVV10": 5.0, "rev-vdW-DF2": 4.4, "PBEsol": 3.1}, "in_plane_intensity_km_per_mol": {"PBEsol": 95}, "bond_Å": {"r²SCAN+rVV10": 1.08, "rev-vdW-DF2": 1.089, "PBEsol": 1.092}, "force_constant_eV_per_Å2": 33.5}, {"assignment": "C–H stretch of CH on two C", "at": "C156 C161", "modes": 2, "harmonic_per_cm": {"r²SCAN+rVV10": 3172, "rev-vdW-DF2": 3092, "PBEsol": 3103}, "range_per_cm": [3161, 3180], "by_field_per_cm": {"normal": 3176, "in_plane": 3170}, "with_anharmonicity_per_cm": 3045, "harmonic_with_D_per_cm": 2345, "normal_intensity_km_per_mol": {"r²SCAN+rVV10": 15, "rev-vdW-DF2": 12, "PBEsol": 6.2}, "in_plane_intensity_km_per_mol": {"PBEsol": 28}, "bond_Å": {"r²SCAN+rVV10": 1.084, "rev-vdW-DF2": 1.093, "PBEsol": 1.094}, "force_constant_eV_per_Å2": 32.3}, {"assignment": "C–H stretch of CH on two C and Hf", "at": "C159", "modes": 1, "harmonic_per_cm": {"r²SCAN+rVV10": 3130, "rev-vdW-DF2": 3043, "PBEsol": 3039}, "with_anharmonicity_per_cm": 3004, "harmonic_with_D_per_cm": 2304, "normal_intensity_km_per_mol": {"r²SCAN+rVV10": 1.3, "rev-vdW-DF2": 1.6, "PBEsol": 2.6}, "in_plane_intensity_km_per_mol": {"PBEsol": 8.5}, "bond_Å": {"r²SCAN+rVV10": 1.089, "rev-vdW-DF2": 1.098, "PBEsol": 1.101}, "force_constant_eV_per_Å2": 31.0}, {"assignment": "antisymmetric C–H stretch of CH₃ on C", "at": "C158 C171", "modes": 4, "harmonic_per_cm": {"r²SCAN+rVV10": 3061, "rev-vdW-DF2": 2976, "PBEsol": 2998}, "range_per_cm": [3045, 3089], "by_field_per_cm": {"normal": 3070, "in_plane": 3056}, "with_anharmonicity_per_cm": 2930, "harmonic_with_D_per_cm": 2266, "normal_intensity_km_per_mol": {"r²SCAN+rVV10": 30, "rev-vdW-DF2": 21, "PBEsol": 17}, "in_plane_intensity_km_per_mol": {"PBEsol": 45}, "bond_Å": {"r²SCAN+rVV10": 1.094, "rev-vdW-DF2": 1.103, "PBEsol": 1.104}, "force_constant_eV_per_Å2": 29.3}, {"assignment": "antisymmetric C–H stretch of CH₃ on O", "at": "C186", "modes": 1, "harmonic_per_cm": {"r²SCAN+rVV10": 3041, "rev-vdW-DF2": 2961, "PBEsol": 2968}, "with_anharmonicity_per_cm": 2903, "harmonic_with_D_per_cm": 2253, "normal_intensity_km_per_mol": {"r²SCAN+rVV10": 6.5, "rev-vdW-DF2": 16, "PBEsol": 7.1}, "in_plane_intensity_km_per_mol": {"PBEsol": 31}, "bond_Å": {"r²SCAN+rVV10": 1.096, "rev-vdW-DF2": 1.105, "PBEsol": 1.107}, "force_constant_eV_per_Å2": 28.5}, {"assignment": "C–H stretch of CH₃ on O", "at": "C186", "modes": 1, "harmonic_per_cm": {"r²SCAN+rVV10": 3002, "rev-vdW-DF2": 2919, "PBEsol": 2934}, "with_anharmonicity_per_cm": 2864, "harmonic_with_D_per_cm": 2215, "normal_intensity_km_per_mol": {"r²SCAN+rVV10": 16, "rev-vdW-DF2": 12, "PBEsol": 18}, "in_plane_intensity_km_per_mol": {"PBEsol": 35}, "bond_Å": {"r²SCAN+rVV10": 1.098, "rev-vdW-DF2": 1.107, "PBEsol": 1.109}, "force_constant_eV_per_Å2": 28.1}, {"assignment": "symmetric C–H stretch of CH₃ on C", "at": "C158 C171", "modes": 2, "harmonic_per_cm": {"r²SCAN+rVV10": 2998, "rev-vdW-DF2": 2918, "PBEsol": 2929}, "range_per_cm": [2992, 3005], "with_anharmonicity_per_cm": 2867, "harmonic_with_D_per_cm": 2156, "normal_intensity_km_per_mol": {"r²SCAN+rVV10": 0.9, "rev-vdW-DF2": 0.8, "PBEsol": 2.0}, "in_plane_intensity_km_per_mol": {"PBEsol": 110}, "bond_Å": {"r²SCAN+rVV10": 1.095, "rev-vdW-DF2": 1.104, "PBEsol": 1.105}, "force_constant_eV_per_Å2": 29.1}, {"assignment": "symmetric C–H stretch of CH₃ on O", "at": "C186", "modes": 1, "harmonic_per_cm": {"r²SCAN+rVV10": 2927, "rev-vdW-DF2": 2847, "PBEsol": 2854}, "with_anharmonicity_per_cm": 2789, "harmonic_with_D_per_cm": 2104, "normal_intensity_km_per_mol": {"r²SCAN+rVV10": 0.1, "rev-vdW-DF2": 0.1, "PBEsol": 0.8}, "in_plane_intensity_km_per_mol": {"PBEsol": 170}, "bond_Å": {"r²SCAN+rVV10": 1.103, "rev-vdW-DF2": 1.111, "PBEsol": 1.113}, "force_constant_eV_per_Å2": 26.8}, {"assignment": "C–C stretch of CH on two C", "at": "C156 C161", "share_percent": 49, "modes": 1, "harmonic_per_cm": {"r²SCAN+rVV10": 1547, "rev-vdW-DF2": 1510, "PBEsol": 1514}, "harmonic_with_D_per_cm": 1500, "normal_intensity_km_per_mol": {"r²SCAN+rVV10": 0.1, "rev-vdW-DF2": 0.0, "PBEsol": 0.1}, "in_plane_intensity_km_per_mol": {"PBEsol": 3.2}, "bond_Å": {"r²SCAN+rVV10": 1.383, "rev-vdW-DF2": 1.389, "PBEsol": 1.389}, "force_constant_eV_per_Å2": 34.1}, {"assignment": "C–C stretch of CH on two C and Hf", "at": "C169 C172", "share_percent": 39, "mixed_with": "bend of CH on two C and Hf (26%)", "modes": 1, "harmonic_per_cm": {"r²SCAN+rVV10": 1526, "rev-vdW-DF2": 1489, "PBEsol": 1497}, "harmonic_with_D_per_cm": 1483, "normal_intensity_km_per_mol": {"r²SCAN+rVV10": 0.1, "rev-vdW-DF2": 0.1, "PBEsol": 0.0}, "in_plane_intensity_km_per_mol": {"PBEsol": 15}, "bond_Å": {"r²SCAN+rVV10": 1.413, "rev-vdW-DF2": 1.419, "PBEsol": 1.417}, "force_constant_eV_per_Å2": 29.2}, {"assignment": "antisymmetric deformation of CH₃ on O", "at": "C186", "share_percent": 58, "mixed_with": "antisymmetric deformation of CH₃ on C (30%)", "modes": 2, "harmonic_per_cm": {"r²SCAN+rVV10": 1480, "rev-vdW-DF2": 1435, "PBEsol": 1417}, "range_per_cm": [1479, 1489], "harmonic_with_D_per_cm": 1064, "normal_intensity_km_per_mol": {"r²SCAN+rVV10": 0.1, "rev-vdW-DF2": 3.2, "PBEsol": 1.3}, "in_plane_intensity_km_per_mol": {"PBEsol": 6.0}}, {"assignment": "antisymmetric deformation of CH₃ on C", "at": "C158 C171", "share_percent": 58, "mixed_with": "antisymmetric deformation of CH₃ on O (15%)", "modes": 4, "harmonic_per_cm": {"r²SCAN+rVV10": 1479, "rev-vdW-DF2": 1438, "PBEsol": 1415}, "range_per_cm": [1465, 1505], "harmonic_with_D_per_cm": 1061, "normal_intensity_km_per_mol": {"r²SCAN+rVV10": 12, "rev-vdW-DF2": 8.6, "PBEsol": 9.6}, "in_plane_intensity_km_per_mol": {"PBEsol": 24}}, {"assignment": "umbrella of CH₃ on O", "at": "C186", "share_percent": 49, "mixed_with": "C–C stretch of CH on two C (16%)", "modes": 1, "harmonic_per_cm": {"r²SCAN+rVV10": 1460, "rev-vdW-DF2": 1421, "PBEsol": 1393}, "normal_intensity_km_per_mol": {"r²SCAN+rVV10": 0.0, "rev-vdW-DF2": 0.0, "PBEsol": 0.7}, "in_plane_intensity_km_per_mol": {"PBEsol": 3.6}}, {"assignment": "C–C stretch of CH on two C", "at": "C161", "share_percent": 36, "mixed_with": "antisymmetric deformation of CH₃ on C (22%)", "modes": 1, "harmonic_per_cm": {"r²SCAN+rVV10": 1453, "rev-vdW-DF2": 1414}, "normal_intensity_km_per_mol": {"r²SCAN+rVV10": 0.0, "rev-vdW-DF2": 0.0}, "bond_Å": {"r²SCAN+rVV10": 1.393, "rev-vdW-DF2": 1.399, "PBEsol": 1.398}, "force_constant_eV_per_Å2": 32.8}, {"assignment": "bend of CH on two C and Hf", "at": "C173 C174", "share_percent": 44, "mixed_with": "C–C stretch of CH on two C and Hf (37%)", "modes": 1, "harmonic_per_cm": {"r²SCAN+rVV10": 1443, "rev-vdW-DF2": 1407, "PBEsol": 1404}, "normal_intensity_km_per_mol": {"r²SCAN+rVV10": 0.0, "rev-vdW-DF2": 0.0, "PBEsol": 0.2}, "in_plane_intensity_km_per_mol": {"PBEsol": 2.6}}, {"assignment": "bend of CH on two C", "at": "C160 C161", "share_percent": 45, "mixed_with": "C–C stretch of CH on two C (22%)", "modes": 1, "harmonic_per_cm": {"r²SCAN+rVV10": 1422, "rev-vdW-DF2": 1384, "PBEsol": 1379}, "normal_intensity_km_per_mol": {"r²SCAN+rVV10": 3.5, "rev-vdW-DF2": 3.8, "PBEsol": 5.2}, "in_plane_intensity_km_per_mol": {"PBEsol": 9.4}}, {"assignment": "C–C stretch of CH on two C and Hf", "at": "C169 C172 C173 C174", "share_percent": 55, "mixed_with": "bend of CH on two C and Hf (17%)", "modes": 2, "harmonic_per_cm": {"r²SCAN+rVV10": 1406, "rev-vdW-DF2": 1374, "PBEsol": 1383}, "range_per_cm": [1391, 1418], "harmonic_with_D_per_cm": 1373, "normal_intensity_km_per_mol": {"r²SCAN+rVV10": 0.9, "rev-vdW-DF2": 0.2, "PBEsol": 0.5}, "in_plane_intensity_km_per_mol": {"PBEsol": 5.8}, "bond_Å": {"r²SCAN+rVV10": 1.414, "rev-vdW-DF2": 1.42, "PBEsol": 1.417}, "force_constant_eV_per_Å2": 29.3}, {"assignment": "umbrella of CH₃ on C", "at": "C158 C171", "share_percent": 77, "modes": 2, "harmonic_per_cm": {"r²SCAN+rVV10": 1386, "rev-vdW-DF2": 1354, "PBEsol": 1331}, "normal_intensity_km_per_mol": {"r²SCAN+rVV10": 0.2, "rev-vdW-DF2": 0.1, "PBEsol": 0.0}, "in_plane_intensity_km_per_mol": {"PBEsol": 1.5}}, {"assignment": "C–C stretch of CH on two C and Hf", "at": "C159", "share_percent": 28, "mixed_with": "C–C stretch of CH on two C (26%); bend of CH on two C and Hf (18%)", "modes": 1, "harmonic_per_cm": {"r²SCAN+rVV10": 1355, "rev-vdW-DF2": 1320, "PBEsol": 1337}, "normal_intensity_km_per_mol": {"r²SCAN+rVV10": 0.8, "rev-vdW-DF2": 0.5, "PBEsol": 1.5}, "in_plane_intensity_km_per_mol": {"PBEsol": 6.9}, "bond_Å": {"r²SCAN+rVV10": 1.446, "rev-vdW-DF2": 1.453, "PBEsol": 1.446}, "force_constant_eV_per_Å2": 22.8}, {"assignment": "C–C stretch of CH on two C and Hf", "at": "C173 C174", "share_percent": 39, "mixed_with": "bend of CH on two C and Hf (25%); C–C stretch of CH₃ on C (20%)", "modes": 1, "harmonic_per_cm": {"r²SCAN+rVV10": 1275, "rev-vdW-DF2": 1247, "PBEsol": 1254}, "harmonic_with_D_per_cm": 1224, "normal_intensity_km_per_mol": {"r²SCAN+rVV10": 0.1, "rev-vdW-DF2": 0.1, "PBEsol": 0.1}, "in_plane_intensity_km_per_mol": {"PBEsol": 1.2}, "bond_Å": {"r²SCAN+rVV10": 1.413, "rev-vdW-DF2": 1.419, "PBEsol": 1.416}, "force_constant_eV_per_Å2": 29.5}, {"assignment": "bend of CH on two C and Hf", "at": "C169 C172 C173 C174", "share_percent": 78, "modes": 1, "harmonic_per_cm": {"r²SCAN+rVV10": 1259, "rev-vdW-DF2": 1224, "PBEsol": 1205}, "harmonic_with_D_per_cm": 999, "normal_intensity_km_per_mol": {"r²SCAN+rVV10": 0.3, "rev-vdW-DF2": 0.2, "PBEsol": 0.3}, "in_plane_intensity_km_per_mol": {"PBEsol": 1.5}}, {"assignment": "bend of CH on two C and Hf", "at": "C159", "share_percent": 39, "mixed_with": "C–C stretch of CH on two C (24%); C–C stretch of CH₃ on C (18%)", "modes": 1, "harmonic_per_cm": {"r²SCAN+rVV10": 1221, "rev-vdW-DF2": 1192, "PBEsol": 1195}, "normal_intensity_km_per_mol": {"r²SCAN+rVV10": 1.1, "rev-vdW-DF2": 0.9, "PBEsol": 0.8}, "in_plane_intensity_km_per_mol": {"PBEsol": 4.9}}, {"assignment": "rock of CH₃ on O", "at": "C186", "share_percent": 77, "modes": 2, "harmonic_per_cm": {"r²SCAN+rVV10": 1178, "rev-vdW-DF2": 1154, "PBEsol": 1160}, "range_per_cm": [1171, 1178]}, {"assignment": "bend of OH on two Al and Hf", "at": "O114", "share_percent": 38, "mixed_with": "rock of CH₃ on O (34%)", "modes": 1, "harmonic_per_cm": {"r²SCAN+rVV10": 1154, "rev-vdW-DF2": 1130, "PBEsol": 1116}}, {"assignment": "bend of CH on two C", "at": "C160 C161", "share_percent": 49, "mixed_with": "C–C stretch of CH on two C (20%); bend of OH on two Al and Hf (17%)", "modes": 1, "harmonic_per_cm": {"r²SCAN+rVV10": 1140, "rev-vdW-DF2": 1114, "PBEsol": 1110}, "normal_intensity_km_per_mol": {"r²SCAN+rVV10": 10, "rev-vdW-DF2": 17, "PBEsol": 18}, "in_plane_intensity_km_per_mol": {"PBEsol": 60}}, {"assignment": "O–C stretch of CH₃ on O", "at": "C186", "share_percent": 66, "mixed_with": "bend of OH on two Al and Hf (18%)", "modes": 1, "harmonic_per_cm": {"r²SCAN+rVV10": 1127, "rev-vdW-DF2": 1100, "PBEsol": 1119}, "normal_intensity_km_per_mol": {"r²SCAN+rVV10": 40, "rev-vdW-DF2": 29, "PBEsol": 19}, "in_plane_intensity_km_per_mol": {"PBEsol": 56}, "bond_Å": {"r²SCAN+rVV10": 1.395, "rev-vdW-DF2": 1.402, "PBEsol": 1.394}, "force_constant_eV_per_Å2": 22.6}, {"assignment": "bend of OH on two Al and Hf", "at": "O128", "share_percent": 67, "modes": 1, "harmonic_per_cm": {"r²SCAN+rVV10": 1085, "rev-vdW-DF2": 1070, "PBEsol": 1064}}, {"assignment": "bend of CH on two C and Hf", "at": "C169 C172 C173 C174", "share_percent": 63, "mixed_with": "C–C stretch of CH on two C and Hf (25%)", "modes": 3, "harmonic_per_cm": {"r²SCAN+rVV10": 1073, "rev-vdW-DF2": 1044, "PBEsol": 1037}, "range_per_cm": [1061, 1096], "normal_intensity_km_per_mol": {"r²SCAN+rVV10": 4.3, "rev-vdW-DF2": 2.1, "PBEsol": 4.7}, "in_plane_intensity_km_per_mol": {"PBEsol": 63}}, {"assignment": "rock of CH₃ on C", "at": "C158 C171", "share_percent": 54, "modes": 3, "harmonic_per_cm": {"r²SCAN+rVV10": 1036, "rev-vdW-DF2": 1009, "PBEsol": 1002}, "range_per_cm": [1031, 1045], "harmonic_with_D_per_cm": 823, "normal_intensity_km_per_mol": {"r²SCAN+rVV10": 18, "rev-vdW-DF2": 12, "PBEsol": 18}, "in_plane_intensity_km_per_mol": {"PBEsol": 17}}, {"assignment": "bend of OH on two Al", "at": "O133", "share_percent": 69, "mixed_with": "bend of OH on two Al and Hf (18%)", "modes": 1, "harmonic_per_cm": {"r²SCAN+rVV10": 993, "rev-vdW-DF2": 998, "PBEsol": 1023}, "harmonic_with_D_per_cm": 765, "normal_intensity_km_per_mol": {"r²SCAN+rVV10": 1.9, "rev-vdW-DF2": 5.8, "PBEsol": 1.9}}, {"assignment": "rock of CH₃ on C", "at": "C158 C171", "share_percent": 65, "modes": 2, "harmonic_per_cm": {"r²SCAN+rVV10": 991, "rev-vdW-DF2": 965, "PBEsol": 951}, "range_per_cm": [985, 991], "harmonic_with_D_per_cm": 777, "normal_intensity_km_per_mol": {"r²SCAN+rVV10": 0.3, "rev-vdW-DF2": 0.1, "PBEsol": 0.0}, "in_plane_intensity_km_per_mol": {"PBEsol": 1.7}}, {"assignment": "bend of CH on two C", "at": "C161", "share_percent": 20, "mixed_with": "skeletal bend at CH on two C and Hf (17%)", "modes": 1, "harmonic_per_cm": {"r²SCAN+rVV10": 959, "rev-vdW-DF2": 931, "PBEsol": 932}, "normal_intensity_km_per_mol": {"r²SCAN+rVV10": 0.1, "rev-vdW-DF2": 0.0, "PBEsol": 0.0}, "in_plane_intensity_km_per_mol": {"PBEsol": 9.4}}, {"assignment": "bend of CH on two C and Hf", "at": "C174", "share_percent": 68, "modes": 2, "harmonic_per_cm": {"r²SCAN+rVV10": 950, "rev-vdW-DF2": 919, "PBEsol": 922}, "range_per_cm": [948, 957], "harmonic_with_D_per_cm": 765, "normal_intensity_km_per_mol": {"r²SCAN+rVV10": 1.8, "rev-vdW-DF2": 1.5, "PBEsol": 1.7}, "in_plane_intensity_km_per_mol": {"PBEsol": 12}}, {"assignment": "bend of OH on two Al", "at": "O118 O124", "share_percent": 61, "mixed_with": "bend of CH on two C and Hf (18%)", "modes": 2, "harmonic_per_cm": {"r²SCAN+rVV10": 896, "rev-vdW-DF2": 874, "PBEsol": 866}, "range_per_cm": [892, 899]}, {"assignment": "bend of CH on two C and Hf", "at": "C172", "share_percent": 55, "mixed_with": "bend of OH on two Al (36%)", "modes": 1, "harmonic_per_cm": {"r²SCAN+rVV10": 894, "rev-vdW-DF2": 872, "PBEsol": 873}, "harmonic_with_D_per_cm": 697, "normal_intensity_km_per_mol": {"r²SCAN+rVV10": 0.9, "rev-vdW-DF2": 3.0, "PBEsol": 30}}, {"assignment": "bend of CH on two C", "at": "C160 C161", "share_percent": 58, "mixed_with": "bend of OH on two Al and Hf (17%)", "modes": 1, "harmonic_per_cm": {"r²SCAN+rVV10": 887, "rev-vdW-DF2": 859, "PBEsol": 860}}, {"assignment": "skeletal bend at CH on two C and Hf", "at": "C169 C172 C173", "share_percent": 54, "mixed_with": "skeletal bend at Hf on six C and four O (18%); bend of CH on two C and Hf (17%)", "modes": 1, "harmonic_per_cm": {"r²SCAN+rVV10": 872, "rev-vdW-DF2": 845, "PBEsol": 841}, "normal_intensity_km_per_mol": {"r²SCAN+rVV10": 0.1, "rev-vdW-DF2": 0.4, "PBEsol": 0.0}}, {"assignment": "bend of OH on two Al and Hf", "at": "O114 O128", "share_percent": 52, "mixed_with": "skeletal bend at CH on two C (16%)", "modes": 3, "harmonic_per_cm": {"r²SCAN+rVV10": 862, "rev-vdW-DF2": 842, "PBEsol": 838}, "range_per_cm": [855, 868]}, {"assignment": "bend of CH on two C and Hf", "at": "C169", "modes": 1, "harmonic_per_cm": {"r²SCAN+rVV10": 831, "rev-vdW-DF2": 806, "PBEsol": 803}, "harmonic_with_D_per_cm": 644}, {"assignment": "bend of CH on two C", "at": "C156", "modes": 1, "harmonic_per_cm": {"r²SCAN+rVV10": 805, "rev-vdW-DF2": 782, "PBEsol": 786}, "normal_intensity_km_per_mol": {"r²SCAN+rVV10": 0.1, "rev-vdW-DF2": 0.4, "PBEsol": 1.2}}, {"assignment": "bend of CH on two C and Hf", "at": "C173", "modes": 1, "harmonic_per_cm": {"r²SCAN+rVV10": 784, "rev-vdW-DF2": 761, "PBEsol": 759}, "harmonic_with_D_per_cm": 618}, {"assignment": "bend of CH on two C", "at": "C160 C161", "share_percent": 24, "mixed_with": "bend of CH on two C and Hf (24%)", "modes": 1, "harmonic_per_cm": {"r²SCAN+rVV10": 753, "rev-vdW-DF2": 736, "PBEsol": 737}, "normal_intensity_km_per_mol": {"r²SCAN+rVV10": 0.0, "rev-vdW-DF2": 4.4, "PBEsol": 5.4}}, {"assignment": "Al–O stretch of O on two Al and Hf", "at": "O121", "share_percent": 21, "mixed_with": "bend of CH on two C (17%)", "modes": 1, "harmonic_per_cm": {"r²SCAN+rVV10": 744, "rev-vdW-DF2": 724, "PBEsol": 724}, "bond_Å": {"r²SCAN+rVV10": 1.811, "rev-vdW-DF2": 1.822, "PBEsol": 1.821}, "force_constant_eV_per_Å2": 9.1}, {"assignment": "Al–O stretch of OH on two Al", "at": "O124 O133", "share_percent": 51, "modes": 3, "harmonic_per_cm": {"r²SCAN+rVV10": 720, "rev-vdW-DF2": 703, "PBEsol": 696}, "range_per_cm": [693, 724], "bond_Å": {"r²SCAN+rVV10": 1.791, "rev-vdW-DF2": 1.8, "PBEsol": 1.799}, "force_constant_eV_per_Å2": 12.5}, {"assignment": "bend of OH on two Al", "at": "O118 O133", "share_percent": 38, "mixed_with": "Al–O stretch of OH on two Al (20%)", "coupling_percent": 7, "modes": 2, "harmonic_per_cm": {"r²SCAN+rVV10": 681, "rev-vdW-DF2": 672, "PBEsol": 685}, "range_per_cm": [678, 690]}, {"assignment": "skeletal bend at C on three C", "at": "C157", "share_percent": 26, "modes": 2, "harmonic_per_cm": {"r²SCAN+rVV10": 656, "rev-vdW-DF2": 637, "PBEsol": 638}, "range_per_cm": [647, 661]}, {"assignment": "C–C stretch of CH₃ on C", "at": "C171", "share_percent": 29, "modes": 1, "harmonic_per_cm": {"r²SCAN+rVV10": 644, "rev-vdW-DF2": 628, "PBEsol": 630}, "harmonic_with_D_per_cm": 584, "normal_intensity_km_per_mol": {"r²SCAN+rVV10": 0.0, "rev-vdW-DF2": 0.0, "PBEsol": 0.2}, "bond_Å": {"r²SCAN+rVV10": 1.497, "rev-vdW-DF2": 1.502, "PBEsol": 1.495}, "force_constant_eV_per_Å2": 21.7}, {"assignment": "Al–O stretch of OH on two Al and Hf", "at": "O114", "share_percent": 33, "mixed_with": "C–C stretch of CH₃ on C (17%)", "modes": 1, "harmonic_per_cm": {"r²SCAN+rVV10": 640, "rev-vdW-DF2": 624, "PBEsol": 624}, "normal_intensity_km_per_mol": {"r²SCAN+rVV10": 0.7, "rev-vdW-DF2": 2.6, "PBEsol": 5.9}, "bond_Å": {"r²SCAN+rVV10": 1.853, "rev-vdW-DF2": 1.865, "PBEsol": 1.863}, "force_constant_eV_per_Å2": 7.6}, {"assignment": "Al–O stretch of OH on two Al", "at": "O118", "share_percent": 31, "mixed_with": "bend of OH on two Al (16%)", "coupling_percent": 6, "modes": 1, "harmonic_per_cm": {"r²SCAN+rVV10": 633, "rev-vdW-DF2": 616, "PBEsol": 613}, "bond_Å": {"r²SCAN+rVV10": 1.825, "rev-vdW-DF2": 1.837, "PBEsol": 1.836}, "force_constant_eV_per_Å2": 10.1}, {"assignment": "skeletal bend at C on three C and Hf", "at": "C170", "share_percent": 53, "mixed_with": "skeletal bend at CH on two C and Hf (21%)", "modes": 1, "harmonic_per_cm": {"r²SCAN+rVV10": 628, "rev-vdW-DF2": 605, "PBEsol": 610}, "harmonic_with_D_per_cm": 557, "normal_intensity_km_per_mol": {"r²SCAN+rVV10": 0.7, "rev-vdW-DF2": 0.7, "PBEsol": 1.6}}, {"assignment": "skeletal bend at CH on two C and Hf", "at": "C169 C172 C173", "share_percent": 68, "modes": 1, "harmonic_per_cm": {"r²SCAN+rVV10": 623, "rev-vdW-DF2": 599, "PBEsol": 607}, "normal_intensity_km_per_mol": {"r²SCAN+rVV10": 0.2, "rev-vdW-DF2": 0.1, "PBEsol": 1.2}}, {"assignment": "bend of OH on two Al", "at": "O124", "share_percent": 34, "mixed_with": "bend of CH on two C (16%)", "coupling_percent": 6, "modes": 1, "harmonic_per_cm": {"r²SCAN+rVV10": 618, "rev-vdW-DF2": 605, "PBEsol": 606}, "normal_intensity_km_per_mol": {"r²SCAN+rVV10": 0.3, "rev-vdW-DF2": 1.8, "PBEsol": 0.7}}, {"assignment": "skeletal bend at CH on two C", "at": "C156 C160", "share_percent": 49, "mixed_with": "skeletal bend at C on three C (21%)", "modes": 1, "harmonic_per_cm": {"r²SCAN+rVV10": 604, "rev-vdW-DF2": 583, "PBEsol": 587}, "harmonic_with_D_per_cm": 504, "in_plane_intensity_km_per_mol": {"PBEsol": 0.1}}, {"assignment": "Hf–O stretch of O on C and Hf", "at": "O187", "share_percent": 58, "coupling_percent": 14, "modes": 1, "harmonic_per_cm": {"r²SCAN+rVV10": 416, "rev-vdW-DF2": 404, "PBEsol": 407}, "harmonic_with_D_per_cm": 393, "normal_intensity_km_per_mol": {"r²SCAN+rVV10": 0.0, "rev-vdW-DF2": 0.0, "PBEsol": 0.0}, "bond_Å": {"r²SCAN+rVV10": 2.0, "rev-vdW-DF2": 2.011, "PBEsol": 2.006}, "force_constant_eV_per_Å2": 13.0}], "strongest_left_out_for_their_coupling": ["Al–O stretch of OH on two Al", "symmetric Al–O stretch of OH on two Al and Hf", "Al–O stretch of O on two Al and Hf", "skeletal bend at Al on six O", "Hf–O stretch of OH on two Al and Hf", "Hf–O stretch of O on two Al and Hf"]}, "difference_spectrum": {"about": "r²SCAN+rVV10's harmonic spectrum of the moving groups alone, after the step less before, for a field along the normal, with Gaussian lines 20 cm⁻¹ wide at half height. These are its largest peaks above 1010 cm⁻¹ that come from the bands given, each as the km/mol of one line of the same height. A band that only shifts makes a loss beside a gain, though one of the two can be too low or too weak to be listed. Gases aren't included. Nor are any groups that were held, whose intensities can change by as much or more, as an adsorbate screens or turns them.", "peaks": [{"per_cm": 3865, "mostly": "O–H stretch of OH on two Al"}, {"per_cm": 3795, "mostly": "O–H stretch of weakly hydrogen-bonded OH on two Al"}, {"per_cm": 3702, "mostly": "O–H stretch of hydrogen-bonded OH on two Al"}, {"per_cm": 3490, "mostly": "O–H stretch of hydrogen-bonded OH on two Al"}, {"per_cm": 3180, "gain": 12, "mostly": "C–H stretch of CH on two C"}, {"per_cm": 3079, "mostly": "antisymmetric C–H stretch of CH₃ on C"}, {"per_cm": 3043, "gain": 14, "mostly": "antisymmetric C–H stretch of CH₃ on C"}, {"per_cm": 3002, "gain": 16, "mostly": "C–H stretch of CH₃ on O"}, {"per_cm": 1476, "mostly": "antisymmetric deformation of CH₃ on C"}, {"per_cm": 1128, "gain": 43, "mostly": "O–C stretch of CH₃ on O"}, {"per_cm": 1085, "mostly": "bend of OH on two Al and Hf"}, {"per_cm": 1035, "mostly": "rock of CH₃ on C"}], "held_groups": "By PBEsol's forces in fields of ±0.1 V/Å, and with each bond as a local mode, the held bonds' stretches' summed normal intensity goes from 89 to 73 km/mol for 15 O–H."}, "run_times": ["r²SCAN+rVV10 relaxation in VASP, after a rough warm-up in PBEsol, 2 runs (154 to 185 atoms): 2,614 to 3,010 s each on 32 vCPUs (AMD EPYC).", "r²SCAN+rVV10 force constants and dipole derivatives by finite differences in VASP, after a rough warm-up in PBEsol, 17 runs (154 to 185 atoms): 2,029 to 8,838 s each on 32 vCPUs (AMD EPYC, Intel Xeon).", "rev-vdW-DF2 relaxation in VASP, after a rough warm-up in PBEsol, 2 runs (154 to 185 atoms): 1,733 to 6,064 s each on 16 vCPUs (AMD EPYC, Intel Xeon).", "rev-vdW-DF2 force constants and dipole derivatives by finite differences in VASP, after a rough warm-up in PBEsol, 11 runs (154 to 185 atoms): 1,138 to 12,411 s each on 16 vCPUs (AMD EPYC, Intel Xeon).", "PBEsol relaxation in VASP, after a rough warm-up in PBEsol, 2 runs (154 to 185 atoms): 1,087 to 2,280 s each on 16 vCPUs (AMD EPYC, Intel Xeon).", "PBEsol force constants and dipole derivatives by finite differences in VASP, after a rough warm-up in PBEsol, 11 runs (154 to 185 atoms): 1,126 to 7,685 s each on 16 vCPUs (AMD EPYC, Intel Xeon).", "PBEsol Born charges by perturbation theory in VASP, after a rough warm-up in PBEsol, 2 runs (154 to 185 atoms): 4,507 to 9,726 s each on 16 vCPUs (AMD EPYC, Intel Xeon).", "PBEsol forces in two fields along the normal in VASP, after a rough warm-up in PBEsol, 2 runs (154 to 185 atoms): 464 to 657 s each on 16 vCPUs (AMD EPYC, Intel Xeon)."]}